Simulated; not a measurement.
{"formula": "BaLaInS4", "space_group": "P2_1/m", "property": "refractive index and optical absorption", "method": {"name": "r²SCAN+rVV10 by independent particles, moved to HSE06's gap, without excitons, local fields, phonons or spin–orbit coupling", "program": "dft", "known_error": "In our tests on 54 crystals with direct gaps over 1.2 eV, it missed the refractive index measured below the gap by 3% on average, while Abbe numbers were about a quarter too high, and absorption near the edge was often only half the measured."}, "notes": ["r²SCAN+rVV10 misplaces the f levels of La, so the transitions from or to them are unreliable.", "The onsets share the error of HSE06's gap. In our tests on 150 semiconductors to which it gave 1 to 4 eV, HSE06 missed the measured gap by 0.3 eV on average, and was up to about 1 eV too narrow in ionic ones.", "Coordinates of k are in the reciprocal axes of the conventional cell.", "The remaining notes are on the crystal's structure and ground state.", "The gap in r²SCAN+rVV10 is typically 20 to 30% too narrow, by our tests."], "values": {"refractive_index_at_long_wavelengths": 2.33, "electronic_permittivity": 5.44, "refractive_index_at_589_nm": 2.45, "refractive_index_at_589_nm_by_polarisation": {"along b": 2.41, "at 51° from c": 2.45, "at 33° from a": 2.49}, "birefringence_at_long_wavelengths": 0.084, "birefringence_at_589_nm": 0.08, "abbe_number": null, "onset_of_direct_absorption_at_1_per_μm_eV": 3.52, "onset_above_band_gap_eV": 1.04, "onset_of_direct_absorption_at_10_per_μm_eV": 3.83, "direct_absorption_at_589_nm_per_μm": 0, "efficiency_of_an_ideal_solar_cell_0.5_μm_thick_by_direct_absorption_percent": 1.5}, "structure": {"cell": {"a": 6.905, "b": 6.819, "c": 8.552, "beta": 107.59}, "sites": [["Ba", "2e", 0.2498, 0.25, 0.0586], ["La", "2e", 0.2235, 0.25, 0.5563], ["In", "2e", 0.7625, 0.25, 0.6813], ["S", "2e", 0.5434, 0.25, 0.401], ["S", "2e", 0.5623, 0.25, 0.8685], ["S", "4f", 0.0138, 0.514, 0.7297]], "relaxed_in": "r²SCAN+rVV10", "starting_structure": "a calculated one from the Alexandria database"}, "ground_state": {"method": "r²SCAN+rVV10", "program": "dft", "energy_above_hull_meV_per_atom": 88, "magnetic_order": "none"}, "notes_on_the_results": {"notes": ["Every transition is moved up by 0.51 eV, which makes the least direct gap 2.68 eV, as in HSE06. The band gap in HSE06 is 2.48 eV, and without phonons nothing is absorbed between the two.", "The transition across r²SCAN+rVV10's least direct gap, at a point near k = (0.44, 0, −0.01), is forbidden or nearly so: its Kane energy 2|p|²/m is under 0.01 eV. The first transition at that point whose mean Kane energy is 1 eV or more lies 1.06 eV higher.", "Direct absorption that is under 1 per μm, but can still matter in a thick piece, begins at the least direct gap of 2.68 eV.", "Some polarisation reaches 1 per μm at 3.34 eV, and at 3.64 eV all of them do, a spread of 0.31 eV. The first polarisation lies along b and the last nearly perpendicular to the bc plane, 90° apart.", "Up to 10 eV, the mean ε₂, smoothed by 0.1 eV, has a peak of 9.5 at 6.7 eV.", "The mean index rises by 0.0997 from 656 to 486 nm, for an Abbe number of 14.6, which doesn't count, since the crystal absorbs at or near those wavelengths.", "Sunlight (AM1.5G) offers 6.4 mA/cm² above the band gap of 2.48 eV, of which a film 500 nm thick on a mirror, with no reflection at its front, absorbs 0.7 by direct transitions. With only the radiative loss of a perfect absorber with that gap, a film's efficiency would be 1.5%."]}, "run_times": {"this_property": ["HSE06 single point with band energies (14 atoms, 24 k-points, bands at 4 k-points): 21 s on 16 vCPUs (AMD EPYC).", "r²SCAN+rVV10 single point with independent-particle optics (14 atoms, 48 k-points, 161 bands, k·p interpolation between the k-points): 96 s on 4 vCPUs (AMD EPYC).", "r²SCAN+rVV10 single point with independent-particle optics (14 atoms, 48 k-points, 1 k-point for the optics, 60 empty bands): 35 s on 4 vCPUs (AMD EPYC).", "Together these used 14 vCPU-minutes."]}}